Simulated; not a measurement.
{"formula": "Y5Mg5Fe4Al12Si6", "space_group": "P4/mmm", "property": "magnetic ground state among collinear orders", "method": {"name": "r²SCAN", "program": "dft", "known_error": "On metals of V to Ni other than oxides and halides in our tests, it told rightly whether a magnet has a net moment or is an antiferromagnet in 82 of 96, made strong magnets' net moments 14% too large on average, and gave moments to 13 of 22 that have no magnetic order. Its competing phases and elements may have used any of our builds. Put on one zero, their energies agreed within 0.13 meV per atom in nine of ten, but about one magnetic run in fifty ended in another state."}, "notes": ["The moments are spins alone, and a site's is that within a sphere whose radius is about 0.4 of its atom's shortest bond.", "A label such as Y1 counts that element's sites, in the structure's order.", "r²SCAN puts the magnetic metals Cr, Fe and Co too low in energy beside many of their compounds, so one that has been made can seem unstable, most of all where that element is among its competing phases.", "Plain r²SCAN's moments in the antiferromagnetic metals that we tested were about right where the measured ones are large, but 1 to 2 μB too high where those are about 2 μB or less. Plain r²SCAN also gives moments, small or large, to many metals that have no magnetic order."], "structure": {"cell": {"a": 11.879, "c": 3.982}, "sites": [["Y", "1a", 0, 0, 0], ["Y", "4n", 0.2528, 0.5, 0], ["Mg", "1d", 0.5, 0.5, 0.5], ["Mg", "4j", 0.2027, 0.2027, 0], ["Fe", "4l", 0.3066, 0, 0], ["Al", "4k", 0.331, 0.331, 0.5], ["Al", "8q", 0.1127, 0.3731, 0.5], ["Si", "2f", 0, 0.5, 0], ["Si", "4m", 0.1914, 0, 0.5]], "relaxed_in": "r²SCAN", "starting_structure": "a calculated one from the Alexandria database"}, "values": {"magnetic_order": "antiferromagnetic", "kind_of_order_is_decided_in_this_method": true, "net_moment_μB_per_formula_unit": 0.0, "site_moments_μB": {"Y1": [0.04, -0.04], "Fe": [1.16, -1.16]}}, "ground_state": {"method": "r²SCAN", "program": "dft", "energy_above_hull_meV_per_atom": 126}, "notes_on_the_results": {"notes": ["Spins are opposed in all of the Fe–Fe pairs at 3.98 Å and in none at 4.60 Å. The spins form alternating (001) layers, 4.0 Å apart.", "This is the lowest state found from seven collinear starts. With the two compared states relaxed and with the full k-points, this state lies 19.1 meV per Fe below the state without moments."]}}